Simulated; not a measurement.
{"film": "amorphous In–Ga–Zn oxide (In:Ga:Zn = 1:1:2)", "defect": "an oxygen vacancy", "method": "Plane-wave PAW DFT in VASP 6.6.1, with the potentials In_d, Ga_d_GW, Zn, O and H, at 450 eV, in a periodic amorphous cell of about 72 metal atoms, made self-consistent at the one k-point (¼, ¼, ¼). Each run begins with a rough one in PBEsol, which in a charged cell gives a BRMIX warning, as it starts from neutral atoms. Every run is a single point at a structure that r²SCAN relaxed in our DFT code, in a cell that a learned potential had quenched. A defect's structure is a minimum from a search about one site. It needn't be the lowest there, nor its charge the stable one. The cell has one defect for about 100 O, and a uniform background cancels any charge. Its O are matched to the perfect film's by the least movement, which also names any vacant site, and a distance from the defect is from the nearest of that site and its H. r²SCAN and LAK are meta-GGAs, and HSE06 is a screened hybrid. A hyperfine coupling, as ESR or ENDOR sees it, is between the cell's one unpaired electron and a nucleus, with the atoms at rest, scalar relativity and no spin–orbit coupling. It has an isotropic (Fermi contact) part and a dipolar one, and its principal values include both. The core's polarisation is included for O, and left out for the metals. The nuclear g-factors are 5.586 for ¹H, −0.758 for ¹⁷O, 1.231 for ¹¹⁵In, 1.344 for ⁶⁹Ga and 0.350 for ⁶⁷Zn, from PySCF's table. An atom's spin is that within its own sphere, so the atoms' spins add up to less than one, and H's small sphere holds only about 37% of a neutral H atom's. The spread is the share of the atoms over which the spin lies, by the participation ratio of their spins' sizes. The pattern's standard deviation is that in field of all the ESR lines together, resolved splittings included, from the couplings of all the cell's In, Ga and H, taken as those isotopes, over all directions, at a g of 2 and in a much greater field. It isn't one line's width, and where one nucleus gives most of it, ESR may see separate lines. In, Ga and Zn count as bonded to O within 2.65, 2.35 and 2.5 Å, and to H within 2.45, 2.2 and 2.25, and H to O within 1.3.", "film's_making": "The film is modelled by 8 cubic, periodic and stoichiometric cells of 162 atoms, with no surface and no hydrogen of their own. A learned potential cooled each from a melt, at 30 K/ps from 1,900 to 700 K, at no pressure. Most compositions were cooled more slowly, but those like this one then tend to crystallise. r²SCAN relaxed the cells to zero pressure, though a cube keeps a shear stress of about 1 GPa, and aged them: it put a vacancy (neutral, and +2) or a proton at each O, or a hydride beside each metal atom, relaxed, undid that and relaxed again, and kept any form that was over 0.04 eV lower with no O–O or metal–metal bond. A wider search can still find lower ones. A sputtered or ALD film isn't made so, and its structure may differ.", "known_errors": "Such a form is almost never the stable one, and many sites have none. Of about 2,100, 99% lay over the mean of the two neighbouring charges in HSE06, and a neutral H atom by 1.7 to 3.2 eV. In eight small radicals in r²SCAN, each element's largest principal values were on average within 3% of those of PySCF with all electrons. In another, whose spin lies in a p orbital of O, r²SCAN's isotropic part there was 50% too large, and HSE06's 4%. At a Zn with spin in its d shell, the core's term that is left out can exceed the isotropic coupling. In six defects' cells in r²SCAN, four k-points moved the largest isotropic coupling by at most 3%, though in three the gap closed, so a larger cell, which wasn't tried, might not hold the electron so. LAK's and HSE06's values are at r²SCAN's structure, and would differ at their own. No second code has repeated a film.", "lab_check": "Against the largest principal values at ten nuclei, of interstitial Zn in ZnSe, H in CaF₂, muonium in MgO and the radicals ZnH, GaO and InO, HSE06's median miss was 5%, with eight within 30%, which passes our bars of 15% and three quarters. r²SCAN's was 5%, and LAK's 6%. But the only Ga and In among them, in GaO and InO, were 46 and 68% too small in HSE06, 30 and 44% in r²SCAN, and 10 and 12% in LAK. We found no measured coupling of a vacancy, or in a film.", "series": "Hyperfine couplings: oxygen vacancies in amorphous In–Ga–Zn oxide (In:Ga:Zn = 1:1:2)", "cell": {"name": "cell 8, site 121", "atoms_with_no_defect": "In18 Ga18 Zn36 O90", "side_Å": 12.73, "film's_density_g/cm³": 5.67}, "charge": "+1", "metals_about_the_vacant_site_in_the_perfect_film": "InZn2", "atoms_within_4_Å_of_the_defect_or_described_below,_by_their_numbers_in_this_cell,_xyz_in_Å": "the vacant site: 0.00 0.00 0.00; Zn 49: 1.53 -0.73 -0.41; Zn 53: -0.26 1.18 -1.83; In 2: -1.91 -1.05 0.27; O 98: -1.40 0.04 1.98; O 136: -1.77 2.04 -0.54; Zn 37: -1.36 1.94 1.42; O 83: 0.89 2.60 -1.08; O 145: 2.14 0.25 -2.04; O 77: 3.03 -0.16 0.69; O 125: -1.42 -2.52 -1.22; O 114: 1.75 -2.61 0.01; O 128: -1.17 -0.10 -2.92; In 16: 2.12 1.10 2.08; O 115: -0.72 -2.67 1.55; O 140: 0.52 2.42 2.04; Zn 54: -0.34 -1.30 2.99; O 135: -3.59 -0.33 -0.82; O 158: 1.35 -0.48 3.41; Ga 28: -1.51 -1.94 -2.94; Ga 21: 0.61 -3.76 0.91; O 155: 2.92 2.56 0.67; In 9: 2.92 2.19 -1.51; Zn 38: 1.32 3.69 0.69", "about_this_form": ["In r²SCAN this form's highest filled level lies over the conduction edge or within 0.6 eV of it, so in a larger cell the band may take its electrons."], "electrons": "one more than O²⁻, OH⁻, H⁻ and H₂ need", "spin's_spread": {"r²SCAN": 0.102, "LAK": 0.089, "HSE06": 0.079}, "atom_with_the_most_spin_in_its_sphere": {"r²SCAN": "Zn 49", "LAK": "Zn 49", "HSE06": "Zn 49"}, "nuclei,_which_are_any_H_and_the_atoms_with_the_most_spin_or_contact_density": [{"nucleus": "⁶⁷Zn of atom 49", "neighbours": "O at 1.94, 1.95 and 1.99 Å; nearest metal Ga at 2.94 Å", "from_the_defect_Å": 1.75, "in_the_perfect_film": "O at 1.89, 1.94, 1.98 and 2.02 Å; nearest metal Ga at 2.89 Å", "moved_from_there_Å": 0.18, "spin_in_s,_p_and_d": {"r²SCAN": "0.062 0.046 0.001", "LAK": "0.068 0.051 0.000", "HSE06": "0.066 0.047 0.002"}, "isotropic_coupling_MHz": {"r²SCAN": 286, "LAK": 299, "HSE06": 292}, "principal_values_MHz": {"r²SCAN": [277, 279, 301], "LAK": [289, 292, 317], "HSE06": [283, 285, 308]}}, {"nucleus": "¹¹⁵In of atom 2", "neighbours": "O at 2.10, 2.13, 2.15, 2.21 and 2.38 Å; nearest metal Zn at 3.00 Å", "from_the_defect_Å": 2.2, "in_the_perfect_film": "O at 2.13, 2.16, 2.18, 2.19, 2.25 and 2.29 Å; nearest metal Zn at 3.03 Å", "moved_from_there_Å": 0.15, "spin_in_s,_p_and_d": {"r²SCAN": "0.023 0.015 0.006", "LAK": "0.021 0.015 0.007", "HSE06": "0.028 0.018 0.007"}, "isotropic_coupling_MHz": {"r²SCAN": 701, "LAK": 591, "HSE06": 796}, "principal_values_MHz": {"r²SCAN": [680, 681, 741], "LAK": [569, 570, 636], "HSE06": [771, 772, 845]}}, {"nucleus": "¹⁷O of atom 98", "neighbours_(and_how_many_O_each_metal_has)": "Zn at 1.98 Å (4 O), Zn at 1.99 Å (4 O), In at 2.10 Å (5 O), In at 2.38 Å (6 O)", "from_the_defect_Å": 2.43, "in_the_perfect_film": "Zn at 1.98 Å (4 O), Zn at 1.99 Å (4 O), In at 2.18 Å (6 O), In at 2.18 Å (6 O)", "moved_from_there_Å": 0.28, "spin_in_s,_p_and_d": {"r²SCAN": "0.004 0.035 0.000", "LAK": "0.004 0.040 0.000", "HSE06": "0.005 0.036 0.000"}, "isotropic_coupling_MHz": {"r²SCAN": -38.9, "LAK": -39.5, "HSE06": -43.7}, "principal_values_MHz": {"r²SCAN": [-32.0, -32.1, -52.7], "LAK": [-32.0, -32.3, -54.1], "HSE06": [-35.8, -36.3, -58.8]}}, {"nucleus": "⁶⁷Zn of atom 53", "neighbours": "O at 1.91, 1.98, 2.17 and 2.20 Å; nearest metal In at 2.79 Å", "from_the_defect_Å": 2.19, "in_the_perfect_film": "O at 1.91, 1.94, 1.95 and 2.13 Å; nearest metal In at 2.98 Å", "moved_from_there_Å": 0.33, "spin_in_s,_p_and_d": {"r²SCAN": "0.006 0.009 0.014", "LAK": "0.005 0.009 0.015", "HSE06": "0.008 0.011 0.012"}, "isotropic_coupling_MHz": {"r²SCAN": 26.4, "LAK": 19.8, "HSE06": 33.9}, "principal_values_MHz": {"r²SCAN": [21.5, 25.8, 32.0], "LAK": [14.3, 18.8, 26.2], "HSE06": [29.1, 32.7, 39.9]}}, {"nucleus": "¹⁷O of atom 128", "neighbours_(and_how_many_O_each_metal_has)": "Ga at 1.87 Å (4 O), Zn at 1.91 Å (4 O), Ga at 2.01 Å (5 O)", "from_the_defect_Å": 3.15, "in_the_perfect_film": "Ga at 1.90 Å (4 O), Zn at 1.94 Å (4 O), Ga at 2.06 Å (5 O), In at 2.41 Å (5 O)", "moved_from_there_Å": 0.17, "spin_in_s,_p_and_d": {"r²SCAN": "0.003 0.022 0.000", "LAK": "0.003 0.025 0.000", "HSE06": "0.004 0.020 0.000"}, "isotropic_coupling_MHz": {"r²SCAN": -30.2, "LAK": -31.0, "HSE06": -32.1}, "principal_values_MHz": {"r²SCAN": [-25.6, -25.7, -39.1], "LAK": [-26.2, -26.3, -40.4], "HSE06": [-27.7, -27.9, -40.7]}}, {"nucleus": "¹¹⁵In of atom 9", "neighbours": "O at 2.11, 2.12, 2.13, 2.16 and 2.21 Å; nearest metal Zn at 3.06 Å", "from_the_defect_Å": 3.95, "in_the_perfect_film": "O at 2.10, 2.12, 2.14, 2.14 and 2.17 Å; nearest metal Zn at 3.01 Å", "moved_from_there_Å": 0.12, "spin_in_s,_p_and_d": {"r²SCAN": "0.004 0.000 0.001", "LAK": "0.003 0.000 0.001", "HSE06": "0.004 0.000 0.000"}, "isotropic_coupling_MHz": {"r²SCAN": 118, "LAK": 90, "HSE06": 105}, "principal_values_MHz": {"r²SCAN": [117, 118, 119], "LAK": [90, 90, 92], "HSE06": [104, 104, 106]}}], "ESR_pattern's_standard_deviation_mT": {"whole": {"r²SCAN": 76.2, "LAK": 63.5, "HSE06": 84.4}, "without_the_nucleus_that_adds_most": {"r²SCAN": 25.2, "LAK": 18.3, "HSE06": 21.1}}, "run_times": ["r²SCAN single point with spin, and hyperfine couplings, in VASP (161 atoms): 2,323 s on 16 vCPUs (AMD EPYC).", "LAK single point with spin, and hyperfine couplings, in VASP (161 atoms): 1,966 s on 16 vCPUs (AMD EPYC).", "HSE06 single point with spin, and hyperfine couplings, in VASP (161 atoms): 5,033 s on 32 vCPUs (Intel Xeon)."]}